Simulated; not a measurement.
{"formula": "Yb2Ti2O7", "space_group": "Fd-3m", "property": "the elastic constants, and the bulk, shear and Young's moduli", "method": {"name": "small strains, starting from the crystal as relaxed in PBEsol", "program": "our DFT code", "run_in": "PBEsol", "as_run": ["Our DFT code strained the relaxed crystal, in PBEsol."], "in_general": "The cell is strained slightly along each independent direction, its atoms are relaxed, and the elastic constants are read from the stresses, in the ground state's own method and magnetic order. The moduli are Hill's means for a dense polycrystal at 0 K. They say how a perfect crystal gives at first, and nothing of when it yields or breaks. Our DFT code, VASP or ABINIT gives the forces and stresses, and our own scripts fit the constants to them. Outside our DFT code they also relax the atoms, and they correct VASP's stress for its cutoff.", "caveats": ["The ground state's runs didn't search the filling of the open d or f shell, so a state of lower energy, perhaps with a gap, may have been missed."]}, "notes": ["Our DFT code strained the relaxed crystal, in PBEsol."], "structure": {"origin_choice": 2, "cell": {"a": 9.995}, "sites": [["Yb", "16c", 0, 0, 0], ["Ti", "16d", 0.5, 0.5, 0.5], ["O", "8a", 0.125, 0.125, 0.125], ["O", "48f", 0.4189, 0.125, 0.125]], "relaxed_in": "PBEsol", "starting_structure": "a measured one from the Crystallography Open Database"}, "values": {"bulk_modulus_in_GPa": 189, "shear_modulus_in_GPa": 99, "Young's_modulus_in_GPa": 252}, "notes_on_the_results": {"notes": ["Elastic constants in GPa (atoms relaxed under strains of about 2%): C₁₁ = 332, C₁₂ = 117, C₄₄ = 93.4.", "A polycrystal, by Hill's mean: bulk modulus 189 GPa, shear modulus 98.8 GPa, Young's modulus 252 GPa, Poisson's ratio 0.28."]}, "run_times": {"this_calculation": ["Our DFT code, PBEsol relaxation in a fixed cell for the elastic constants, 3 runs (22 atoms, 10×10×10 k-mesh, spin-polarised): from 1.8 min (1 step) to 15 min (5 steps) on 16 vCPUs, summing to 23 min."]}}